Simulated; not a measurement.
{"formula": "K2NpPuBr8", "space_group": "P-1", "property": "magnetic ground state among collinear orders", "method": {"name": "r²SCAN+U (U = 1 eV on Np and 1 eV on Pu)", "program": "dft", "known_error": "Our tests don't give its error for the magnetic order of a compound of Np or Pu, and it can choose the wrong order, or give one to a crystal that really has none."}, "notes": ["The moments are spins alone, and a site's is that within a sphere whose radius is about 0.4 of its atom's shortest bond.", "The values with spin–orbit coupling rest on a further run, with no atom moved and the spins started along c. All the others leave it out. A small change in an actinide's spin doesn't show that the coupling matters little.", "The moments on neptunium and plutonium are the spins alone, without the orbital moment, which opposes the spin and is usually as large or larger. The real moments on neptunium and plutonium, and their order, may be quite different, or they may vanish. With five 5f electrons plutonium's real moment is about 1 μB at most, and with six it is zero, so a larger spin here doesn't mean a larger real moment."], "caution": "Some of these results are doubtful; see the notes after them.", "structure": {"cell": {"a": 6.945, "b": 7.515, "c": 9.033, "alpha": 90.27, "beta": 90.51, "gamma": 91.96}, "sites": [["K", "2i", 0.499, 0.4982, 0.2508], ["Np", "1a", 0, 0, 0], ["Pu", "1b", 0, 0, 0.5], ["Br", "2i", 0.2266, 0.8636, 0.2519], ["Br", "2i", 0.2296, 0.8678, 0.75], ["Br", "2i", 0.2314, 0.3204, 0.996], ["Br", "2i", 0.2291, 0.317, 0.4989]], "relaxed_in": "r²SCAN+U (U = 1 eV on Np and 1 eV on Pu)", "starting_structure": "a calculated one from the Alexandria database"}, "values": {"magnetic_order": "ferromagnetic", "kind_of_order_is_decided_in_this_method": false, "net_moment_μB_per_formula_unit": 9.0, "magnetisation_T": 0.22, "site_moments_μB": {"Np": 3.76, "Pu": 4.8}, "with_spin_orbit": {"sizes_of_spin_moments_μB": {"Np": 3.63, "Pu": 4.63}, "net_spin_moment_μB_per_formula_unit": 8.74}, "without_it_on_the_same_k_points": {"sizes_of_spin_moments_μB": {"Np": 3.76, "Pu": 4.8}, "net_spin_moment_μB_per_formula_unit": 9.0}, "list_of_orders": [{"order": "spins opposed in none of the Np–Pu pairs at 4.52 Å, none of the Np–Np pairs at 6.94 Å and all at 7.52 Å", "energy_meV_per_magnetic_atom": 0.0}, {"order": "parallel spins", "energy_meV_per_magnetic_atom": 0}, {"order": "spins opposed in none of the Np–Pu pairs at 4.52 Å, all of the Np–Np pairs at 6.94 Å and none at 7.52 Å", "energy_meV_per_magnetic_atom": 0.0}, {"order": "spins opposed in all of the Np–Pu pairs at 4.52 Å, all of the Np–Np pairs at 6.94 Å and none at 7.52 Å", "energy_meV_per_magnetic_atom": 0.4}, {"order": "Np opposed to Pu (spins opposed in all of the Np–Pu pairs at 4.52 Å, none of the Np–Np pairs at 6.94 Å and none at 7.52 Å)", "energy_meV_per_magnetic_atom": 0.4}]}, "ground_state": {"method": "r²SCAN+U", "program": "dft", "energy_above_hull_meV_per_atom": 61}, "notes_on_the_results": {"notes": ["By their coarse meshes of k-points, the list's energies can be several meV off.", "The lowest orders that were compared lie within 1 meV per magnetic atom of each other, so in this method the crystal would order only below about 10 K, if at all, unless other pairs of spins couple more strongly.", "The magnetic order is undecided, since the lowest states are too close to rank with confidence. One of them has opposed spins and no net moment, and the values are for another.", "This is the lowest state found from 12 collinear starts. The list's distances and energies, per Np or Pu atom, are from rougher runs with fewer k-points, on the structure relaxed from parallel spins. With the full k-points, and relaxed only where that promised a gain, the best other state lies within 0.1 meV per Np or Pu atom of it. The list leaves out further states, from 0.0 up.", "The electrons with a U may settle in several states, and this is the lowest that a search found in this cell. An order of f orbitals can distort a crystal far more here than it really does."]}}